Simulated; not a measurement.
{"step": "Mo(cyclo[CCHCHCHCHCH])* → Mo* + cyclo[CCHCHCHCHCH]*", "face": "Mo₅Si₃(110)", "about": "Part of a network of reactions for the thermal atomic layer deposition of Mo5Si3 on itself. The slab was cut from the crystal at rev-vdW-DF2's lattice (a = 9.661, c = 4.905 Å), and is 6.8 Å thick, with its lowest 39% of atoms held and Si outermost. In rev-vdW-DF2 it had the lowest surface energy of 18 endings of 3 low-index faces that aren't polar, each in its smallest cell, at chemical potentials midway between those of the film's equilibria with its two neighbouring solids. In rev-vdW-DF2's tests of this slab with Cl, CO and an adatom, a finer k-mesh than the energies' moved an energy of adsorption by up to 0.01 eV (0.7%), a wider cell (where the site was the same) by 0.010 eV (0.5%), and more held layers by 0.11 eV (5.8%), where the percentages are of those energies' mean size.", "method": "Plane-wave PAW DFT in our DFT code. rev-vdW-DF2 made the structures and vibrations, from starts that learned potentials proposed, and r²SCAN+rVV10, optB88-vdW and RPBE are single points on those structures. optB88-vdW is close kin to rev-vdW-DF2, so their agreement shows little, and RPBE has no dispersion, so it binds large fragments too weakly. A star marks what is adsorbed. Each fragment is alone in its cell on a clean face, where a film that grows is crowded and rough. Energies are electronic, with no zero-point energy unless they say so. The slab is Mo30Si24, with its lowest 21 atoms held, in a cell of 1.01 nm² by 25 Å, with a dipole correction. Its k-mesh is 2×2 shifted for structures and 3×3 for energies, which are extrapolated from a Gaussian smearing of 0.2 eV. Each energy had a search for lower electronic states. rev-vdW-DF2's also tested for a magnet, and the other methods have spin only where it found one. Wavenumbers are with the slab held still, so by the reduced mass the stretch of a bond to one of its atoms is too low, by up to about half where that atom is much the lighter. Reactants and products are each at their lowest found, and apart, from runs that aren't among those timed here. Atoms count as bonded within 1.22 times the sum of their covalent radii plus 0.1 Å, and hollows of different stacking aren't told apart.", "search": "The learned potential PET-MAD began 32 scans, and refined the lowest, which it also tried at 24 other places. Another learned potential climbed from 32 copies of the lowest tops. DFT tried 2 of the lowest paths, and a lower one may exist. Moves between sites and conformers are taken to be faster than the step. One calculator jumped between all these structures, which is the likely cause of any warning on its trajectory's energy.", "known_errors": ["Against 15 barriers of small molecules on Ru, Rh, Ir and NiAl, derived from measurements (three are those of functionals that match molecular beams, one of them RPBE), the mean absolute error was 0.41 eV (46% of the mean size) in rev-vdW-DF2, 0.50 (55%) in r²SCAN+rVV10, 0.35 (39%) in optB88-vdW and 0.16 (18%) in RPBE. On average rev-vdW-DF2 put the 7 from the gas 0.56 eV (77%) too low, the 5 splittings on the surface 0.29 eV (31%) too low and the 3 recombinations 0.28 eV (22%) too high. In rev-vdW-DF2, 29 differences between them of over 0.2 eV (0.87 on average) were 58% off, and 86% had the right sign. So rev-vdW-DF2 missed our pass mark (0.2 eV and 25%, with differences under 50% off and 85% right in sign). RPBE met it. Trends between faces are barely tested. No measured case had a halogen, a precursor or a large ligand, or was on Mo or a silicide.", "In all 26 whole reactions that were checked against tabulated enthalpies (of metal halides, carbonyls and RuO₄), all four methods put the way from the gaseous precursor to the film too far uphill, by a mean 1.6 to 1.9 eV a molecule (47% to 57% of the mean size). Their spread doesn't show this error, and how it's shared among the steps is unknown.", "A random 162 steps were searched again on PET-MAD alone, about three times as hard and from another seed. In rev-vdW-DF2 its top was over 0.1 eV lower (about 14% of a typical barrier) in 24, and that much higher in 11. Only 10 of the lower ones were converged saddles that lead to the products, and those were at most 0.5 eV lower.", "As a test of the program alone, VASP made r²SCAN+rVV10 single points on the same structures for 1099 steps of smaller fragments without spin. Its barriers differed from our DFT code's by a mean 0.004 eV (0.6% of their mean size), and by at most 0.03."], "outcome": "The top is a saddle that was converged on DFT's forces, with a negative curvature along its mode. DFT relaxations from its two sides gave the structures before and after it. Those could stop at 0.05 eV/Å, so either may be a shelf and no true minimum. It's the highest point of a path of several stages, not all of which DFT followed. The saddle's mode hardly changes the reacting Mo–C distance, so it's mainly another motion, such as a turn, a slide or an approach to the slab.", "top_above_the_reactants_eV": {"rev-vdW-DF2": 2.29, "r²SCAN+rVV10": 2.52, "optB88-vdW": 2.06, "RPBE": 2.11, "range": "0.46 eV, 20% of their mean size (0.46 eV without RPBE)"}, "reaction_energy_eV": {"rev-vdW-DF2": 1.47, "r²SCAN+rVV10": 1.55, "optB88-vdW": 1.28, "RPBE": 1.08, "range": "0.47 eV, 35% of their mean size (0.27 eV without RPBE)", "signs": "agree"}, "rates": {"about": "By transition-state theory, at kT/h over the highest in free energy of the top and the two sides, with no tunnelling, diffusion or count of equivalent paths. Where two fragments meet, a constant is per site, and is to be multiplied by both coverages. The adsorbate's atoms vibrate harmonically on a rigid slab, with imaginary modes and those under 50 cm⁻¹ raised to that, which understates the entropy of what is loosely bound.", "°C": [200, 300, 400], "forward": {"rev-vdW-DF2_zero_point_change_to_the_top_eV": -0.02, "rev-vdW-DF2_prefactor_over_the_top_at_300_°C_per_s": "3.8e+13", "log10_rate_constant_per_s": {"rev-vdW-DF2": [-10.8, -6.5, -3.5], "r²SCAN+rVV10": [-13.2, -8.5, -5.2], "optB88-vdW": [-8.3, -4.4, -1.7], "RPBE": [-8.8, -4.8, -2.1], "range": [4.9, 4.1, 3.5], "range_without_RPBE": [4.9, 4.1, 3.5]}}, "backward": {"rev-vdW-DF2_zero_point_change_to_the_top_eV": -0.02, "rev-vdW-DF2_prefactor_over_the_top_at_300_°C_per_s": "1.7e+12", "log10_rate_constant_per_s": {"rev-vdW-DF2": [3.6, 5.1, 6.2], "r²SCAN+rVV10": [2.1, 3.9, 5.1], "optB88-vdW": [4.1, 5.5, 6.5], "RPBE": [1.4, 3.3, 4.7], "range": [2.7, 2.2, 1.8], "range_without_RPBE": [2.0, 1.6, 1.4]}}}, "in_rev-vdW-DF2": {"apart": {"Mo(cyclo[CCHCHCHCHCH])*": "Mo to 3 Mo and 3 Si; C to 1 Mo", "Mo*": "Mo to 3 Mo and 3 Si", "cyclo[CCHCHCHCHCH]*": "C to 2 Mo"}, "along_the_path": {"before": {"eV_against_the_top_on_the_structures_mesh": -1.81, "parting_Mo1–C11_Å": 2.35, "bonded": "Mo to 3 Mo and 3 Si; C to 2 Mo; C to 1 Mo"}, "top": {"eV_against_the_top_on_the_structures_mesh": 0.0, "parting_Mo1–C11_Å": 3.48, "bonded": "Mo to 2 Mo and 2 Si; C to 2 Mo"}, "after": {"eV_against_the_top_on_the_structures_mesh": -0.19, "parting_Mo1–C11_Å": 3.75, "bonded": "Mo to 2 Mo and 1 Si; C to 2 Mo"}}, "at_the_top": {"bonds_to_the_slab_Å": {"Mo1–Mo(s)": [2.28, 2.66], "Mo1–Si(s)": [2.42, 2.85], "C2–Mo(s)": [2.24, 2.4]}, "own_bonds_Å": {"C2–C3": 1.44, "C3–C5": 1.38, "C5–C7": 1.41, "C7–C9": 1.38, "C2–C11": 1.42, "C9–C11": 1.41}, "bader_charge_e": -0.36, "bader_charges_e": {"Mo1": 0.13, "C2": -0.39, "C3": -0.03, "C5": -0.02, "C7": -0.01, "C9": -0.02, "C11": -0.1}, "work_function_eV": {"clean": 4.92, "with_it": 4.11}, "d_band_centre_of_the_bonded_atoms_when_clean_eV": -0.32, "largest_move_of_a_slab_atom_Å": 0.2, "wavenumbers_cm-1": "46i 56 73 108 148 171 190 220 231 401 437 605 616 684 700 800 866 938 956 969 980 1035 1060 1149 1178 1253 1315 1393 1431 1519 1560 2916 3045 3070 3079 3094", "structure_Å": "Mo1 0.00 0.00 0.74; C2 -3.34 2.45 1.04; C3 -4.18 3.36 1.78; H4 -4.35 4.37 1.39; C5 -4.77 3.03 2.98; H6 -5.40 3.76 3.49; C7 -4.58 1.75 3.54; H8 -5.06 1.49 4.49; C9 -3.74 0.85 2.91; H10 -3.56 -0.14 3.33; C11 -3.13 1.20 1.69; H12 -2.40 0.49 1.28; Si(s) -1.58 0.54 -1.01; Mo(s) 1.42 -0.16 -1.04; Mo(s) -0.62 -2.05 -0.84; Si(s) 1.74 2.18 0.13; Mo(s) -2.39 3.22 -0.84; Mo(s) -4.18 1.27 -0.87"}}, "run_times": ["a search for a fragment's poses with the learned potential PET-MAD (66 atoms): 728 s on 16 vCPUs (Intel Xeon).", "a search for a step's saddles with the learned potential PET-MAD (66 atoms): 2,050 s on 16 vCPUs (Intel Xeon).", "rev-vdW-DF2 search for a saddle and its ends in our DFT code, with the learned potential PET-MAD choosing the steps, 2 runs (66 atoms): 413 to 528 s each on 16 vCPUs (AMD EPYC).", "rev-vdW-DF2 relaxation of a slab in our DFT code (54 atoms): 20 s on 16 vCPUs (AMD EPYC).", "rev-vdW-DF2 single point on a slab in our DFT code, with a search for lower electronic states, 3 runs (54 to 66 atoms): 17 to 238 s each on 16 vCPUs (AMD EPYC, Intel Xeon).", "r²SCAN+rVV10 single point on a slab in our DFT code, with a search for lower electronic states, 2 runs (54 to 66 atoms): 51 to 110 s each on 16 vCPUs (AMD EPYC, Intel Xeon).", "optB88-vdW single point on a slab in our DFT code, with a search for lower electronic states, 2 runs (54 to 66 atoms): 41 to 62 s each on 16 vCPUs (AMD EPYC, Intel Xeon).", "RPBE single point on a slab in our DFT code, with a search for lower electronic states, 2 runs (54 to 66 atoms): 30 to 41 s each on 16 vCPUs (AMD EPYC, Intel Xeon).", "searches for saddles and their ends with a learned potential, and not DFT (66 atoms): 26 s on one shared H100.", "rev-vdW-DF2 force constants of an adsorbate by finite differences in our DFT code, 2 runs (66 atoms): 538 to 587 s each on 16 vCPUs (AMD EPYC, Intel Xeon)."]}